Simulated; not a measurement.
{"formula": "Ba8Ti3Nb4O24", "space_group": "P3m1", "property": "refractive index and optical absorption", "method": {"name": "r²SCAN by independent particles, moved to HSE06's gap, without excitons, local fields, phonons or spin–orbit coupling", "program": "dft", "known_error": "In our tests on 54 crystals with direct gaps over 1.2 eV, it missed the refractive index measured below the gap by 3% on average, while Abbe numbers were about a quarter too high, and absorption near the edge was often only half the measured."}, "notes": ["The onsets share the error of HSE06's gap. In our tests on 25 oxides of early transition metals to which it gave 2 to 4 eV, HSE06 missed the measured gap, mostly an edge of absorption, by 0.4 eV on average, and was usually too wide.", "The remaining notes are on the crystal's structure and ground state.", "The gap in r²SCAN is typically 20 to 30% too narrow, by our tests."], "structure": {"cell": {"a": 5.78, "c": 19.007}, "sites": [["Ba", "1a", 0, 0, 0], ["Ba", "1a", 0, 0, 0.2274], ["Ba", "1a", 0, 0, 0.5985], ["Ba", "1b", "1/3", "2/3", 0.0988], ["Ba", "1b", "1/3", "2/3", 0.4857], ["Ba", "1b", "1/3", "2/3", 0.7122], ["Ba", "1c", "2/3", "1/3", 0.3537], ["Ba", "1c", "2/3", "1/3", 0.8611], ["Ti", "1a", 0, 0, 0.4162], ["Ti", "1c", "2/3", "1/3", 0.531], ["Ti", "1c", "2/3", "1/3", 0.6717], ["Nb", "1a", 0, 0, 0.79], ["Nb", "1b", "1/3", "2/3", 0.2929], ["Nb", "1b", "1/3", "2/3", 0.9177], ["Nb", "1c", "2/3", "1/3", 0.1583], ["O", "3d", 0.1661, 0.8339, 0.3559], ["O", "3d", 0.1647, 0.8353, 0.841], ["O", "3d", 0.4918, 0.5082, 0.9666], ["O", "3d", 0.4964, 0.5036, 0.2356], ["O", "3d", 0.5188, 0.4812, 0.5985], ["O", "3d", 0.831, 0.169, 0.1146], ["O", "3d", 0.8336, 0.1664, 0.7221], ["O", "3d", 0.8356, 0.1644, 0.4744]], "relaxed_in": "r²SCAN", "starting_structure": "a calculated one from the Materials Project"}, "values": {"refractive_index_at_long_wavelengths": 2.15, "electronic_permittivity": 4.62, "refractive_index_at_589_nm": 2.21, "refractive_index_at_589_nm_by_polarisation": {"across c": 2.23, "along c": 2.19}, "birefringence_at_long_wavelengths": 0.041, "birefringence_at_589_nm": 0.044, "abbe_number": 24, "onset_of_direct_absorption_at_1_per_μm_eV": 3.96, "onset_above_band_gap_eV": 0.39, "onset_of_direct_absorption_at_10_per_μm_eV": 4.36, "direct_absorption_at_589_nm_per_μm": 0, "efficiency_of_an_ideal_solar_cell_0.5_μm_thick_by_direct_absorption_percent": 0.2}, "ground_state": {"method": "r²SCAN", "program": "dft", "energy_above_hull_meV_per_atom": 20, "magnetic_order": "none"}, "notes_on_the_results": {"notes": ["Every transition is moved up by 1.06 eV, which makes the least direct gap 3.56 eV, as in HSE06. That is also its band gap.", "The transition across r²SCAN's least direct gap, at Γ, is forbidden or nearly so: its Kane energy 2|p|²/m is under 0.01 eV. The first transition at that point whose mean Kane energy is 1 eV or more lies 1.18 eV higher.", "Direct absorption that is under 1 per μm, but can still matter in a thick piece, begins at the least direct gap of 3.56 eV.", "The polarisations' onsets lie close together: their spread, from where one reaches 1 per μm to where all do, is 0.04 eV.", "Up to 11 eV, the mean ε₂, smoothed by 0.1 eV, has peaks of 6.6 at 6.6 eV and 5.3 at 10.2 eV."]}, "run_times": {"this_property": ["HSE06 single point with band energies (39 atoms, 36 k-points, bands at 3 k-points): 92 s on 32 vCPUs (AMD EPYC).", "r²SCAN single point with independent-particle optics (39 atoms, 36 k-points, 348 bands, k·p interpolation between the k-points): 3.5 min on 4 vCPUs (AMD EPYC).", "r²SCAN single point with independent-particle optics (39 atoms, 36 k-points, 1 k-point for the optics, 131 empty bands): 74 s on 4 vCPUs (AMD EPYC).", "Together these used 68 vCPU-minutes."]}}